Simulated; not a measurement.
{"formula": "Ca3SiO5", "space_group": "R3m", "property": "refractive index and optical absorption", "method": {"name": "r²SCAN by independent particles, moved to HSE06's gap, without excitons, local fields, phonons or spin–orbit coupling", "program": "dft", "known_error": "In our tests on 54 crystals with direct gaps over 1.2 eV, it missed the refractive index measured below the gap by 3% on average, while Abbe numbers were about a quarter too high, and absorption near the edge was often only half the measured."}, "notes": ["The remaining notes are on the crystal's structure and ground state.", "The gap in r²SCAN is typically 20 to 30% too narrow, by our tests."], "structure": {"cell": {"a": 7.028, "c": 25.458}, "sites": [["Ca", "9b", 0.158, 0.842, 0], ["Ca", "9b", 0.1745, 0.8255, 0.5463], ["Ca", "9b", 0.1749, 0.8251, 0.7792], ["Si", "3a", 0, 0, 0.2274], ["Si", "3a", 0, 0, 0.4492], ["Si", "3a", 0, 0, 0.6608], ["O", "3a", 0, 0, 0.0657], ["O", "3a", 0, 0, 0.291], ["O", "3a", 0, 0, 0.3862], ["O", "3a", 0, 0, 0.5955], ["O", "3a", 0, 0, 0.8141], ["O", "3a", 0, 0, 0.9413], ["O", "9b", 0.1256, 0.8744, 0.6833], ["O", "9b", 0.2061, 0.7939, 0.8748], ["O", "9b", 0.2084, 0.7916, 0.1393]], "relaxed_in": "r²SCAN", "starting_structure": "a calculated one from the Materials Project"}, "values": {"refractive_index_at_long_wavelengths": 1.73, "electronic_permittivity": 2.98, "refractive_index_at_589_nm": 1.75, "refractive_index_at_589_nm_by_polarisation": {"across c": 1.75, "along c": 1.74}, "birefringence_at_long_wavelengths": 0.017, "birefringence_at_589_nm": 0.017, "abbe_number": 50, "onset_of_direct_absorption_at_1_per_μm_eV": 5.55, "onset_above_band_gap_eV": 0.26, "onset_of_direct_absorption_at_10_per_μm_eV": 6.71, "direct_absorption_at_589_nm_per_μm": 0, "efficiency_of_an_ideal_solar_cell_0.5_μm_thick_by_direct_absorption_percent": 0.0}, "measured": ["Measured: refractive index 1.718 (hatrurite, at 589 nm, along c).", "Measured: refractive index 1.722 (hexagonal, at 589 nm, in the basal plane).", "Measured: refractive index 1.716 (hexagonal, at 589 nm, along c).", "Measured: size of the birefringence 0.006 (hatrurite, at 589 nm, approximate value, natural mineral)."], "ground_state": {"method": "r²SCAN", "program": "dft", "energy_above_hull_meV_per_atom": 60, "magnetic_order": "none"}, "notes_on_the_results": {"notes": ["Every transition is moved up by 0.99 eV, which makes the least direct gap 5.29 eV, as in HSE06. That is also its band gap.", "The transition across r²SCAN's least direct gap, at Γ, is weak: its Kane energy 2|p|²/m is 0.45 eV, as a mean over polarisations (0.00 across c and 1.3 along c). The first transition at that point whose mean Kane energy is 1 eV or more lies 0.25 eV higher.", "Some polarisation reaches 1 per μm at 5.36 eV, and at 5.56 eV all of them do, a spread of 0.19 eV. By axis, it is first reached at 5.56 eV across c and 5.36 eV along c.", "Up to 12 eV, the mean ε₂, smoothed, has a peak of 4.1 at 9.5 eV.", "The onsets share the error of HSE06's gap. In our tests on crystals other than halides to which it gave 4 to 6 eV, HSE06 missed 14 measured band gaps by 0.4 eV on average, nearly always too narrow, and 28 edges of absorption by as much, either way.", "The remaining notes are on the crystal's structure and ground state.", "Another structure of this formula, one from the Materials Project in space group P-1, lies 44 meV per atom below the crystal."]}, "run_times": {"this_property": ["HSE06 single point (27 atoms, 16 k-points): 37 s on 16 vCPUs (Intel Xeon).", "r²SCAN single point with independent-particle optics, 2 runs (27 atoms, 4×4×4 k-mesh): 40 s (1 k-point for the optics, 91 empty bands) and 14 min (124 empty bands) on 4 vCPUs (AMD EPYC).", "Together these used 69 vCPU-minutes."]}}